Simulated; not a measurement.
{"formula": "Sr2Zn2Sb3", "space_group": "C2/m", "property": "core-level shift in X-ray photoemission", "of": {"line": "Zn 2p", "reference": "zinc, in space group 194"}, "method": {"name": "r²SCAN without spin–orbit coupling, with a core electron taken out of one atom in a supercell of 42 atoms, and the valence electrons relaxed (ΔSCF). Our own script subtracts the reference crystal's result", "program": "VASP 6.6.1, with our DFT code and pydefect 0.10.1 for a charged supercell's images", "known_error": "In our tests on 31 lines of mostly covalent crystals with a gap and no oxygen or halogen, it missed the measured shifts by 0.3 eV on average, usually too high, and by about 0.9 in diamond, AlN and ZnS, while in ionic oxides most shifts were about 1 eV too high."}, "notes": ["The hole leaves the supercell charged. The screening part includes a correction of +0.13 eV for its periodic images, with the electrons' permittivity of 12.9 to 16.6 that our DFT code gives in r²SCAN.", "Counted from the valence band's top, as the known error's measurements of such crystals are too, a shift tells as much of that top as of the atom's charge. Counted from the Fermi level, as most spectra are, the line would lie higher by up to that top's real distance from the conduction band. The top is r²SCAN's, whose error differs between kinds of state, so a small shift between two crystals with unlike tops may be the functional's.", "If the valence band's top is mainly of the p states of Sb, spin–orbit coupling would raise it, and the shift with it, by tenths of an eV.", "The sites of Zn are numbered as the structure lists them, and a value without a site is the mean over its atoms.", "A positive shift is a higher binding energy than the reference's. The initial-state part is from the level's depth in the ground state, and the screening part is positive where the hole is screened less well than in the reference. Satellites, vibrations and surfaces are left out.", "The level's depth is from the crystal's own cell, and the screening part from two runs of the supercell with the same settings, with the hole and without. There the hole's atom is a species of its own, and the others may have softer PAW files.", "The reference was calculated at its measured structure.", "The remaining notes are on the crystal's structure and ground state.", "The ground state's two gaps alone don't show whether spin–orbit coupling has inverted the bands."], "caution": "The crystal's structure or ground state is in some doubt; see the notes after the results.", "values": {"binding_energy_from_the_valence_band_top_eV": 1022.2, "binding_energy_shift_eV": 0.4, "initial_state_part_eV": -0.14, "screening_part_eV": 0.54, "binding_energy_from_the_valence_band_top_by_site_eV": {"Zn1": 1022.15, "Zn2": 1022.25}, "binding_energy_shift_by_site_eV": {"Zn1": 0.35, "Zn2": 0.45}, "initial_state_part_by_site_eV": {"Zn1": -0.22, "Zn2": -0.05}, "screening_part_by_site_eV": {"Zn1": 0.57, "Zn2": 0.5}, "counted_from": "the valence band's top", "reference_counted_from": "the Fermi level"}, "structure": {"cell": {"a": 17.222, "b": 4.567, "c": 12.651, "beta": 126.65}, "sites": [["Sr", "4i", 0.1003, 0, 0.4426], ["Sr", "4i", 0.2384, 0, 0.8426], ["Zn", "4i", 0.0924, 0, 0.154], ["Zn", "4i", 0.4611, 0, 0.1914], ["Sb", "4i", 0.1068, 0, 0.9535], ["Sb", "4i", 0.3453, 0, 0.6989], ["Sb", "4i", 0.4162, 0, 0.3673]], "relaxed_in": "r²SCAN+rVV10", "starting_structure": "a calculated one, made by putting other elements into a structure from the Materials Project or the Crystallography Open Database and relaxing it with the learned potential PET-OMat"}, "ground_state": {"method": "r²SCAN+rVV10", "program": "our DFT code", "energy_above_hull_meV_per_atom": 0, "magnetic_order": "none"}, "notes_on_the_results": {"notes": ["The remaining notes are on the crystal's structure and ground state.", "In r²SCAN+rVV10, a gap as narrow as this crystal's is often half the real one, or less."]}, "run_times": {"this_property": ["Our DFT code, r²SCAN DFPT permittivity and Born charges with their ground state (14 atoms, 80 k-points, 135-point k-mesh for the density and further k-points of its own for the field's response): 5.0 min on 16 vCPUs (Intel Xeon).", "pydefect, image-charge correction: 2 s on 4 vCPUs (AMD EPYC).", "Its runs, timed or not, include those on its reference."]}}